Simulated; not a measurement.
{"material": "amorphous Ba₀.₇Sr₀.₃O₁ on GaN", "family": "amorphous insulators on GaN and silicon carbide", "design": {"channel": "GaN", "host": "Ba", "guest": "Sr", "share": 0.3, "nitrogen": 0}, "what": "one periodic stack of amorphous Ba₀.₇Sr₀.₃O₁ and GaN(0001), with two interfaces", "formula": "Ba35Ga120Sr15H18N120O59", "method": "Quenched from the melt with the learned potential PET-MAD, and partly relaxed in r²SCAN with the channel's inner planes held. The barriers use this stack's line-up, HSE06 edges for the channel, and dielectric-dependent PBE0 edges for the vibrating glass. The channel is two mirrored halves, whose backs are capped with hydrogen and face each other across a gap.", "check_against_measurements": {"summary": "Barriers for holes were compared with 18 photoemission values from three groups, mostly of simple oxides on GaN. A change of insulator within one group's values was 0.63 eV off, against 1.03 eV for predicting no change, but among the metal oxides alone it was hardly better than predicting no change. Barriers for electrons failed the same check (1.6 eV off, no better than no change), and oxynitrides, the interface's own dipole and the other properties are unchecked.", "properties": {"barrier for holes": {"bar": "missed, with an error in a change of 0.63 eV, where 0.5 was allowed and predicting no change gives 1.03", "least_change_taken_as_resolved": "0.65 eV"}}, "failed": {"barrier for electrons": "an error in a change of 1.63 eV, against a bar of 0.50 and 1.60 for predicting no change"}}, "known_limit": "Against 12 measured cases on GaN and SiC, ten of this method's conduction edges were within about 0.8 eV, as often high as low. MgO's was about 3 eV too low, and that of an oxide of Al and Ti 1.5 eV too high. So a change in the barrier for electrons between insulators was no better than predicting none.", "caveats": ["By our own rule, a cell is partly crystallised if its cations' strongest Bragg peak is over half a perfect crystal's. Glassy ones have 0.15 to 0.4 of it, and some lie between.", "The hybrid's gaps of these glasses can miss those of real films by about 2 eV either way. Silica's is 9.9 eV against a measured 8.9 (Afanas'ev and Stesmans, 2000), and MgO's barriers on GaN are 2.3 eV for holes and 0.1 for electrons, against a measured 1.2 and 2.8 (Supardan and colleagues, 2019)."], "quench_ps": 13.8, "partly_crystallised": false, "strongest_bragg_peak_of_the_cations": 0.253, "barriers_ev": {"electrons": 0.786, "holes": -0.315}, "r2scan_gap_at_one_k_point_ev": 1.322, "largest_force_left_ev_angstrom": 0.028, "structure_from_learned_potential": {"lattice_angstrom": [[9.567, 5.524, 0.0], [-9.567, 5.524, 0.0], [0.0, 0.0, 53.932]], "sites_fractional": [["Ga", 0.0025, 0.5171, 0.5226], ["Ga", 0.1597, 0.846, 0.5179], ["Ga", 0.0159, 0.9932, 0.5179], ["Ga", 0.1701, 0.3299, 0.5223], ["Ga", 0.3292, 0.665, 0.5221], ["Ga", 0.3344, 0.165, 0.5113], ["Ga", 0.4992, 0.5025, 0.5222], ["Ga", 0.6832, 0.8385, 0.5221], ["Ga", 0.4997, 0.9954, 0.5224], ["Ga", 0.6644, 0.327, 0.5224], ["Ga", 0.8264, 0.6593, 0.5107], ["Ga", 0.8417, 0.1739, 0.5237], ["N", 0.1696, 0.6792, 0.5089], ["N", 0.3371, 0.9991, 0.5069], ["N", 0.1681, 0.1665, 0.5064], ["N", 0.3324, 0.4993, 0.5093], ["N", 0.5067, 0.8309, 0.5106], ["N", 0.5016, 0.3355, 0.5088], ["N", 0.6624, 0.6649, 0.5075], ["N", 0.8488, 0.0079, 0.5099], ["N", 0.6685, 0.1628, 0.5099], ["N", 0.8282, 0.4923, 0.5079], ["N", 0.9906, 0.8238, 0.5042], ["N", 0.0063, 0.3449, 0.5109], ["Ga", 0.1672, 0.6672, 0.4726], ["Ga", 0.3349, 0.9977, 0.4706], ["Ga", 0.1648, 0.1678, 0.4704], ["Ga", 0.3327, 0.4999, 0.473], ["Ga", 0.5005, 0.8325, 0.4735], ["Ga", 0.5036, 0.337, 0.4717], ["Ga", 0.663, 0.667, 0.4711], ["Ga", 0.8345, 0.0017, 0.473], ["Ga", 0.6671, 0.1654, 0.4733], ["Ga", 0.8334, 0.4958, 0.4713], ["Ga", 0.0005, 0.8339, 0.469], ["Ga", 0.0006, 0.3347, 0.4737], ["N", 0.0, 0.5, 0.4602], ["N", 0.1667, 0.8333, 0.4602], ["N", 0.0, 0.0, 0.4602], ["N", 0.1667, 0.3333, 0.4602], ["N", 0.3333, 0.6667, 0.4602], ["N", 0.3333, 0.1667, 0.4602], ["N", 0.5, 0.5, 0.4602], ["N", 0.6667, 0.8333, 0.4602], ["N", 0.5, 0.0, 0.4602], ["N", 0.6667, 0.3333, 0.4602], ["N", 0.8333, 0.6667, 0.4602], ["N", 0.8333, 0.1667, 0.4602], ["Ga", 0.0, 0.5, 0.4239], ["Ga", 0.1667, 0.8333, 0.4239], ["Ga", 0.0, 0.0, 0.4239], ["Ga", 0.1667, 0.3333, 0.4239], ["Ga", 0.3333, 0.6667, 0.4239], ["Ga", 0.3333, 0.1667, 0.4239], ["Ga", 0.5, 0.5, 0.4239], ["Ga", 0.6667, 0.8333, 0.4239], ["Ga", 0.5, 0.0, 0.4239], ["Ga", 0.6667, 0.3333, 0.4239], ["Ga", 0.8333, 0.6667, 0.4239], ["Ga", 0.8333, 0.1667, 0.4239], ["N", 0.1667, 0.6667, 0.4121], ["N", 0.3333, 1.0, 0.4121], ["N", 0.1667, 0.1667, 0.4121], ["N", 0.3333, 0.5, 0.4121], ["N", 0.5, 0.8333, 0.4121], ["N", 0.5, 0.3333, 0.4121], ["N", 0.6667, 0.6667, 0.4121], ["N", 0.8333, 1.0, 0.4121], ["N", 0.6667, 0.1667, 0.4121], ["N", 0.8333, 0.5, 0.4121], ["N", 0.0, 0.8333, 0.4121], ["N", 1.0, 0.3333, 0.4121], ["Ga", 0.1667, 0.6667, 0.3758], ["Ga", 0.3333, 1.0, 0.3758], ["Ga", 0.1667, 0.1667, 0.3758], ["Ga", 0.3333, 0.5, 0.3758], ["Ga", 0.5, 0.8333, 0.3758], ["Ga", 0.5, 0.3333, 0.3758], ["Ga", 0.6667, 0.6667, 0.3758], ["Ga", 0.8333, 1.0, 0.3758], ["Ga", 0.6667, 0.1667, 0.3758], ["Ga", 0.8333, 0.5, 0.3758], ["Ga", 0.0, 0.8333, 0.3758], ["Ga", 1.0, 0.3333, 0.3758], ["N", 0.0, 0.5, 0.3639], ["N", 0.1667, 0.8333, 0.3639], ["N", 0.0, 0.0, 0.3639], ["N", 0.1667, 0.3333, 0.3639], ["N", 0.3333, 0.6667, 0.3639], ["N", 0.3333, 0.1667, 0.3639], ["N", 0.5, 0.5, 0.3639], ["N", 0.6667, 0.8333, 0.3639], ["N", 0.5, 0.0, 0.3639], ["N", 0.6667, 0.3333, 0.3639], ["N", 0.8333, 0.6667, 0.3639], ["N", 0.8333, 0.1667, 0.3639], ["Ga", 0.0, 0.5, 0.3276], ["Ga", 0.1667, 0.8333, 0.3276], ["Ga", 0.0, 0.0, 0.3276], ["Ga", 0.1667, 0.3333, 0.3276], ["Ga", 0.3333, 0.6667, 0.3276], ["Ga", 0.3333, 0.1667, 0.3276], ["Ga", 0.5, 0.5, 0.3276], ["Ga", 0.6667, 0.8333, 0.3276], ["Ga", 0.5, 0.0, 0.3276], ["Ga", 0.6667, 0.3333, 0.3276], ["Ga", 0.8333, 0.6667, 0.3276], ["Ga", 0.8333, 0.1667, 0.3276], ["N", 0.1667, 0.6667, 0.3157], ["N", 0.3333, 1.0, 0.3157], ["N", 0.1667, 0.1667, 0.3157], ["N", 0.3333, 0.5, 0.3157], ["N", 0.5, 0.8333, 0.3157], ["N", 0.5, 0.3333, 0.3157], ["N", 0.6667, 0.6667, 0.3157], ["N", 0.8333, 1.0, 0.3157], ["N", 0.6667, 0.1667, 0.3157], ["N", 0.8333, 0.5, 0.3157], ["N", 0.0, 0.8333, 0.3157], ["N", 1.0, 0.3333, 0.3157], ["H", 0.3333, 1.0, 0.2968], ["H", 0.1667, 0.1667, 0.2968], ["H", 0.3333, 0.5, 0.2968], ["H", 0.5, 0.8333, 0.2968], ["H", 0.6667, 0.6667, 0.2968], ["H", 0.6667, 0.1667, 0.2968], ["H", 0.8333, 0.5, 0.2968], ["H", 0.0, 0.8333, 0.2968], ["H", 1.0, 0.3333, 0.2968], ["Ga", 0.9989, 0.5006, 0.0094], ["Ga", 0.1662, 0.8315, 0.9977], ["Ga", 0.0024, 0.0008, 0.9981], ["Ga", 0.1749, 0.3574, 0.0006], ["Ga", 0.3197, 0.6482, 0.0012], ["Ga", 0.3305, 0.1767, 0.9984], ["Ga", 0.5086, 0.5028, 0.0088], ["Ga", 0.6607, 0.8378, 0.9979], ["Ga", 0.4919, 0.9963, 0.9994], ["Ga", 0.6707, 0.3277, 0.9965], ["Ga", 0.8343, 0.6678, 0.9967], ["Ga", 0.8445, 0.1716, 0.9991], ["N", 0.1666, 0.6684, 0.0134], ["N", 0.3275, 0.0053, 0.0109], ["N", 0.1641, 0.1783, 0.0106], ["N", 0.3432, 0.5012, 0.0155], ["N", 0.4878, 0.8245, 0.0111], ["N", 0.5074, 0.3336, 0.0115], ["N", 0.6725, 0.6745, 0.0113], ["N", 0.833, 0.999, 0.0108], ["N", 0.6687, 0.1629, 0.0106], ["N", 0.8294, 0.4987, 0.0112], ["N", 0.9999, 0.8313, 0.0107], ["N", 0.0037, 0.3366, 0.0141], ["Ga", 0.1693, 0.6703, 0.0495], ["Ga", 0.3322, 0.0004, 0.0472], ["Ga", 0.1659, 0.1675, 0.0472], ["Ga", 0.3326, 0.4998, 0.0506], ["Ga", 0.4992, 0.8327, 0.0475], ["Ga", 0.5004, 0.3296, 0.0485], ["Ga", 0.671, 0.6716, 0.0484], ["Ga", 0.8339, 0.9999, 0.0472], ["Ga", 0.6672, 0.166, 0.0471], ["Ga", 0.829, 0.4998, 0.0484], ["Ga", 0.0006, 0.8334, 0.047], ["Ga", 0.9999, 0.3306, 0.0498], ["N", 0.0, 0.5, 0.06], ["N", 0.1667, 0.8333, 0.06], ["N", 0.0, 0.0, 0.06], ["N", 0.1667, 0.3333, 0.06], ["N", 0.3333, 0.6667, 0.06], ["N", 0.3333, 0.1667, 0.06], ["N", 0.5, 0.5, 0.06], ["N", 0.6667, 0.8333, 0.06], ["N", 0.5, 0.0, 0.06], ["N", 0.6667, 0.3333, 0.06], ["N", 0.8333, 0.6667, 0.06], ["N", 0.8333, 0.1667, 0.06], ["Ga", 0.0, 0.5, 0.0963], ["Ga", 0.1667, 0.8333, 0.0963], ["Ga", 0.0, 0.0, 0.0963], ["Ga", 0.1667, 0.3333, 0.0963], ["Ga", 0.3333, 0.6667, 0.0963], ["Ga", 0.3333, 0.1667, 0.0963], ["Ga", 0.5, 0.5, 0.0963], ["Ga", 0.6667, 0.8333, 0.0963], ["Ga", 0.5, 0.0, 0.0963], ["Ga", 0.6667, 0.3333, 0.0963], ["Ga", 0.8333, 0.6667, 0.0963], ["Ga", 0.8333, 0.1667, 0.0963], ["N", 0.1667, 0.6667, 0.1082], ["N", 0.3333, 1.0, 0.1082], ["N", 0.1667, 0.1667, 0.1082], ["N", 0.3333, 0.5, 0.1082], ["N", 0.5, 0.8333, 0.1082], ["N", 0.5, 0.3333, 0.1082], ["N", 0.6667, 0.6667, 0.1082], ["N", 0.8333, 1.0, 0.1082], ["N", 0.6667, 0.1667, 0.1082], ["N", 0.8333, 0.5, 0.1082], ["N", 0.0, 0.8333, 0.1082], ["N", 1.0, 0.3333, 0.1082], ["Ga", 0.1667, 0.6667, 0.1445], ["Ga", 0.3333, 1.0, 0.1445], ["Ga", 0.1667, 0.1667, 0.1445], ["Ga", 0.3333, 0.5, 0.1445], ["Ga", 0.5, 0.8333, 0.1445], ["Ga", 0.5, 0.3333, 0.1445], ["Ga", 0.6667, 0.6667, 0.1445], ["Ga", 0.8333, 1.0, 0.1445], ["Ga", 0.6667, 0.1667, 0.1445], ["Ga", 0.8333, 0.5, 0.1445], ["Ga", 0.0, 0.8333, 0.1445], ["Ga", 1.0, 0.3333, 0.1445], ["N", 0.0, 0.5, 0.1563], ["N", 0.1667, 0.8333, 0.1563], ["N", 0.0, 0.0, 0.1563], ["N", 0.1667, 0.3333, 0.1563], ["N", 0.3333, 0.6667, 0.1563], ["N", 0.3333, 0.1667, 0.1563], ["N", 0.5, 0.5, 0.1563], ["N", 0.6667, 0.8333, 0.1563], ["N", 0.5, 0.0, 0.1563], ["N", 0.6667, 0.3333, 0.1563], ["N", 0.8333, 0.6667, 0.1563], ["N", 0.8333, 0.1667, 0.1563], ["Ga", 0.0, 0.5, 0.1926], ["Ga", 0.1667, 0.8333, 0.1926], ["Ga", 0.0, 0.0, 0.1926], ["Ga", 0.1667, 0.3333, 0.1926], ["Ga", 0.3333, 0.6667, 0.1926], ["Ga", 0.3333, 0.1667, 0.1926], ["Ga", 0.5, 0.5, 0.1926], ["Ga", 0.6667, 0.8333, 0.1926], ["Ga", 0.5, 0.0, 0.1926], ["Ga", 0.6667, 0.3333, 0.1926], ["Ga", 0.8333, 0.6667, 0.1926], ["Ga", 0.8333, 0.1667, 0.1926], ["N", 0.1667, 0.6667, 0.2045], ["N", 0.3333, 1.0, 0.2045], ["N", 0.1667, 0.1667, 0.2045], ["N", 0.3333, 0.5, 0.2045], ["N", 0.5, 0.8333, 0.2045], ["N", 0.5, 0.3333, 0.2045], ["N", 0.6667, 0.6667, 0.2045], ["N", 0.8333, 1.0, 0.2045], ["N", 0.6667, 0.1667, 0.2045], ["N", 0.8333, 0.5, 0.2045], ["N", 0.0, 0.8333, 0.2045], ["N", 1.0, 0.3333, 0.2045], ["H", 0.3333, 1.0, 0.2234], ["H", 0.1667, 0.1667, 0.2234], ["H", 0.3333, 0.5, 0.2234], ["H", 0.5, 0.8333, 0.2234], ["H", 0.6667, 0.6667, 0.2234], ["H", 0.6667, 0.1667, 0.2234], ["H", 0.8333, 0.5, 0.2234], ["H", 0.0, 0.8333, 0.2234], ["H", 1.0, 0.3333, 0.2234], ["Sr", 0.009, 0.6095, 0.7027], ["Sr", 0.3079, 0.0171, 0.9441], ["O", 0.5387, 0.9168, 0.8528], ["Ba", 0.0809, 0.4216, 0.5769], ["O", 0.4558, 0.7412, 0.7269], ["O", 0.995, 0.5765, 0.5544], ["O", 0.7839, 0.9213, 0.6781], ["O", 0.8118, 0.6406, 0.9633], ["O", 0.5172, 0.5105, 0.5558], ["O", 0.3843, 0.6541, 0.7953], ["Ba", 0.6296, 0.6896, 0.7022], ["Ba", 0.5815, 0.5177, 0.6352], ["O", 0.1079, 0.5201, 0.7325], ["O", 0.0927, 0.4196, 0.6239], ["Ba", 0.9984, 0.9663, 0.7052], ["O", 0.3942, 0.2785, 0.9078], ["Ba", 0.2969, 0.6418, 0.6403], ["Ba", 0.4566, 0.4716, 0.7748], ["O", 0.6506, 0.3302, 0.5559], ["O", 0.2177, 0.2751, 0.7885], ["O", 0.1195, 0.9454, 0.5445], ["O", 0.4588, 0.9798, 0.5554], ["Ba", 0.2761, 0.7956, 0.8778], ["O", 0.174, 0.2814, 0.5547], ["Ba", 0.9595, 0.0309, 0.5735], ["Ba", 0.3506, 0.2633, 0.6889], ["O", 0.5411, 0.2937, 0.7949], ["O", 0.2435, 0.9956, 0.8579], ["O", 0.5253, 0.6774, 0.9123], ["Ba", 0.7415, 0.1358, 0.6892], ["O", 0.1854, 0.7329, 0.6714], ["O", 0.1222, 0.3323, 0.8602], ["Ba", 0.6372, 0.7474, 0.8249], ["O", 0.1474, 0.9305, 0.7941], ["O", 0.7471, 0.3018, 0.858], ["Ba", 0.3936, 0.2617, 0.5716], ["O", 0.885, 0.9608, 0.8427], ["O", 0.7453, 0.1787, 0.738], ["Ba", 0.296, 0.0832, 0.7601], ["O", 0.474, 0.9849, 0.9662], ["Ba", 0.3298, 0.2112, 0.8234], ["O", 0.1054, 0.2331, 0.7038], ["Ba", 0.5373, 0.4298, 0.9448], ["O", 0.6761, 0.322, 0.9626], ["Ba", 0.1483, 0.4485, 0.8168], ["Sr", 0.8207, 0.8363, 0.9418], ["Ba", 0.6582, 0.9043, 0.8914], ["O", 0.4503, 0.9806, 0.7662], ["O", 0.4175, 0.5166, 0.6718], ["Ba", 0.6702, 0.3625, 0.7198], ["Sr", 0.6819, 0.12, 0.9458], ["O", 0.485, 0.9808, 0.913], ["Ba", 0.9969, 0.5537, 0.9486], ["Sr", 0.6366, 0.9222, 0.7541], ["O", 0.9014, 0.2183, 0.9668], ["Ba", 0.9591, 0.0524, 0.7955], ["O", 0.7327, 0.832, 0.5543], ["O", 0.6396, 0.8382, 0.9644], ["O", 0.296, 0.6445, 0.5557], ["O", 0.8129, 0.6343, 0.7189], ["O", 0.8049, 0.6754, 0.8067], ["Ba", 0.3538, 0.8968, 0.7038], ["Ba", 0.0605, 0.8263, 0.6379], ["Ba", 0.4314, 0.078, 0.6402], ["Sr", 0.414, 0.7577, 0.9434], ["Sr", 0.778, 0.1209, 0.8368], ["O", 0.1877, 0.0614, 0.6616], ["O", 0.9077, 0.0365, 0.9123], ["O", 0.9517, 0.0065, 0.6175], ["Sr", 0.0318, 0.8096, 0.8304], ["Sr", 0.7046, 0.4469, 0.8269], ["Ba", 0.7815, 0.5834, 0.5735], ["O", 0.4462, 0.4101, 0.73], ["Ba", 0.0006, 0.2694, 0.7458], ["O", 0.5011, 0.2882, 0.6122], ["Ba", 0.4065, 0.8831, 0.8129], ["O", 0.3352, 0.2199, 0.9656], ["O", 0.6914, 0.1169, 0.6348], ["Ba", 0.6478, 0.1438, 0.5838], ["O", 0.2258, 0.5089, 0.9745], ["Sr", 0.2864, 0.4961, 0.7106], ["O", 0.1734, 0.7922, 0.9649], ["O", 0.5406, 0.7017, 0.6172], ["Ba", 0.8567, 0.3977, 0.6378], ["Ba", 0.5014, 0.165, 0.8799], ["O", 0.2713, 0.855, 0.6133], ["O", 0.9121, 0.273, 0.7992], ["Ba", 0.0954, 0.2149, 0.9427], ["Ba", 0.3841, 0.4661, 0.8821], ["O", 0.5062, 0.1467, 0.6899], ["Sr", 0.2292, 0.8121, 0.5715], ["O", 0.6732, 0.9749, 0.7994], ["O", 0.8797, 0.9508, 0.7507], ["Sr", 0.5135, 0.7076, 0.5745], ["O", 0.1137, 0.5956, 0.9085], ["O", 0.1035, 0.6388, 0.8434], ["O", 0.8528, 0.1822, 0.5577], ["O", 0.8409, 0.3953, 0.6831], ["Ba", 0.922, 0.751, 0.7614], ["Ba", 0.0693, 0.1974, 0.6482], ["Sr", 0.99, 0.4456, 0.8734], ["Sr", 0.6772, 0.1901, 0.7805], ["O", 0.019, 0.9957, 0.9647], ["O", 0.5065, 0.4528, 0.8436], ["Ba", 0.2589, 0.7154, 0.7601], ["Ba", 0.0684, 0.0907, 0.8752], ["O", 0.1545, 0.8692, 0.7304], ["Sr", 0.7241, 0.916, 0.6353], ["O", 0.8339, 0.6012, 0.6185]]}, "structure_after_r2scan": {"lattice_angstrom": [[9.567, 5.524, 0.0], [-9.567, 5.524, 0.0], [0.0, 0.0, 53.932]], "sites_fractional": [["Ga", 0.002, 0.5173, 0.5225], ["Ga", 0.159, 0.8463, 0.5185], ["Ga", 0.0153, 0.9945, 0.5188], ["Ga", 0.1688, 0.3297, 0.5224], ["Ga", 0.3286, 0.6642, 0.5221], ["Ga", 0.3331, 0.1651, 0.5117], ["Ga", 0.4985, 0.5007, 0.5222], ["Ga", 0.6801, 0.8379, 0.5225], ["Ga", 0.4973, 0.9955, 0.5228], ["Ga", 0.6644, 0.3268, 0.5225], ["Ga", 0.8269, 0.6604, 0.5122], ["Ga", 0.8399, 0.1726, 0.5239], ["N", 0.1694, 0.6797, 0.5088], ["N", 0.3353, 0.9991, 0.5069], ["N", 0.167, 0.1665, 0.5064], ["N", 0.3319, 0.4985, 0.5091], ["N", 0.5051, 0.8315, 0.5105], ["N", 0.5014, 0.3346, 0.5084], ["N", 0.6624, 0.6653, 0.5078], ["N", 0.8472, 0.0066, 0.5101], ["N", 0.6672, 0.1619, 0.5099], ["N", 0.8277, 0.4932, 0.5079], ["N", 0.9903, 0.8247, 0.5046], ["N", 0.0051, 0.3445, 0.5109], ["Ga", 0.1673, 0.6676, 0.4728], ["Ga", 0.3347, 0.9977, 0.471], ["Ga", 0.1647, 0.1677, 0.4707], ["Ga", 0.3326, 0.4997, 0.4731], ["Ga", 0.5005, 0.8328, 0.4737], ["Ga", 0.5034, 0.3368, 0.4719], ["Ga", 0.6635, 0.6671, 0.4716], ["Ga", 0.8347, 0.0016, 0.4734], ["Ga", 0.6669, 0.1653, 0.4735], ["Ga", 0.8332, 0.4965, 0.4716], ["Ga", 0.0001, 0.8336, 0.4696], ["Ga", 0.0005, 0.3348, 0.474], ["N", 0.0, 0.5, 0.4602], ["N", 0.1667, 0.8333, 0.4602], ["N", 0.0, 0.0, 0.4602], ["N", 0.1667, 0.3333, 0.4602], ["N", 0.3333, 0.6667, 0.4602], ["N", 0.3333, 0.1667, 0.4602], ["N", 0.5, 0.5, 0.4602], ["N", 0.6667, 0.8333, 0.4602], ["N", 0.5, 0.0, 0.4602], ["N", 0.6667, 0.3333, 0.4602], ["N", 0.8333, 0.6667, 0.4602], ["N", 0.8333, 0.1667, 0.4602], ["Ga", 0.0, 0.5, 0.4239], ["Ga", 0.1667, 0.8333, 0.4239], ["Ga", 0.0, 0.0, 0.4239], ["Ga", 0.1667, 0.3333, 0.4239], ["Ga", 0.3333, 0.6667, 0.4239], ["Ga", 0.3333, 0.1667, 0.4239], ["Ga", 0.5, 0.5, 0.4239], ["Ga", 0.6667, 0.8333, 0.4239], ["Ga", 0.5, 0.0, 0.4239], ["Ga", 0.6667, 0.3333, 0.4239], ["Ga", 0.8333, 0.6667, 0.4239], ["Ga", 0.8333, 0.1667, 0.4239], ["N", 0.1667, 0.6667, 0.4121], ["N", 0.3333, 1.0, 0.4121], ["N", 0.1667, 0.1667, 0.4121], ["N", 0.3333, 0.5, 0.4121], ["N", 0.5, 0.8333, 0.4121], ["N", 0.5, 0.3333, 0.4121], ["N", 0.6667, 0.6667, 0.4121], ["N", 0.8333, 1.0, 0.4121], ["N", 0.6667, 0.1667, 0.4121], ["N", 0.8333, 0.5, 0.4121], ["N", 0.0, 0.8333, 0.4121], ["N", 1.0, 0.3333, 0.4121], ["Ga", 0.1667, 0.6667, 0.3758], ["Ga", 0.3333, 1.0, 0.3758], ["Ga", 0.1667, 0.1667, 0.3758], ["Ga", 0.3333, 0.5, 0.3758], ["Ga", 0.5, 0.8333, 0.3758], ["Ga", 0.5, 0.3333, 0.3758], ["Ga", 0.6667, 0.6667, 0.3758], ["Ga", 0.8333, 1.0, 0.3758], ["Ga", 0.6667, 0.1667, 0.3758], ["Ga", 0.8333, 0.5, 0.3758], ["Ga", 0.0, 0.8333, 0.3758], ["Ga", 1.0, 0.3333, 0.3758], ["N", 0.0, 0.5, 0.3639], ["N", 0.1667, 0.8333, 0.3639], ["N", 0.0, 0.0, 0.3639], ["N", 0.1667, 0.3333, 0.3639], ["N", 0.3333, 0.6667, 0.3639], ["N", 0.3333, 0.1667, 0.3639], ["N", 0.5, 0.5, 0.3639], ["N", 0.6667, 0.8333, 0.3639], ["N", 0.5, 0.0, 0.3639], ["N", 0.6667, 0.3333, 0.3639], ["N", 0.8333, 0.6667, 0.3639], ["N", 0.8333, 0.1667, 0.3639], ["Ga", 0.0, 0.5, 0.3276], ["Ga", 0.1667, 0.8333, 0.3276], ["Ga", 0.0, 0.0, 0.3276], ["Ga", 0.1667, 0.3333, 0.3276], ["Ga", 0.3333, 0.6667, 0.3276], ["Ga", 0.3333, 0.1667, 0.3276], ["Ga", 0.5, 0.5, 0.3276], ["Ga", 0.6667, 0.8333, 0.3276], ["Ga", 0.5, 0.0, 0.3276], ["Ga", 0.6667, 0.3333, 0.3276], ["Ga", 0.8333, 0.6667, 0.3276], ["Ga", 0.8333, 0.1667, 0.3276], ["N", 0.1667, 0.6667, 0.3157], ["N", 0.3333, 1.0, 0.3157], ["N", 0.1667, 0.1667, 0.3157], ["N", 0.3333, 0.5, 0.3157], ["N", 0.5, 0.8333, 0.3157], ["N", 0.5, 0.3333, 0.3157], ["N", 0.6667, 0.6667, 0.3157], ["N", 0.8333, 1.0, 0.3157], ["N", 0.6667, 0.1667, 0.3157], ["N", 0.8333, 0.5, 0.3157], ["N", 0.0, 0.8333, 0.3157], ["N", 1.0, 0.3333, 0.3157], ["H", 0.3333, 1.0, 0.2968], ["H", 0.1667, 0.1667, 0.2968], ["H", 0.3333, 0.5, 0.2968], ["H", 0.5, 0.8333, 0.2968], ["H", 0.6667, 0.6667, 0.2968], ["H", 0.6667, 0.1667, 0.2968], ["H", 0.8333, 0.5, 0.2968], ["H", 0.0, 0.8333, 0.2968], ["H", 1.0, 0.3333, 0.2968], ["Ga", 0.9999, 0.5003, 0.0083], ["Ga", 0.1664, 0.8311, 0.9969], ["Ga", 0.0008, 0.9997, 0.9978], ["Ga", 0.1745, 0.3559, 0.0003], ["Ga", 0.3192, 0.6476, 0.0013], ["Ga", 0.3296, 0.1755, 0.9984], ["Ga", 0.508, 0.5018, 0.0081], ["Ga", 0.6597, 0.8365, 0.9982], ["Ga", 0.4933, 0.9971, 0.999], ["Ga", 0.6704, 0.3261, 0.9958], ["Ga", 0.8332, 0.667, 0.997], ["Ga", 0.8433, 0.1714, 0.9991], ["N", 0.1665, 0.6686, 0.0133], ["N", 0.3278, 0.0045, 0.0107], ["N", 0.1629, 0.1766, 0.0106], ["N", 0.3428, 0.5001, 0.0153], ["N", 0.4874, 0.8245, 0.0112], ["N", 0.5073, 0.333, 0.0113], ["N", 0.6716, 0.6736, 0.0116], ["N", 0.8323, 0.9987, 0.0109], ["N", 0.6688, 0.163, 0.0108], ["N", 0.8298, 0.4978, 0.0112], ["N", 0.0004, 0.8314, 0.0106], ["N", 0.0039, 0.3364, 0.014], ["Ga", 0.1688, 0.6701, 0.0492], ["Ga", 0.3321, 0.0002, 0.0469], ["Ga", 0.1655, 0.1674, 0.047], ["Ga", 0.3328, 0.4998, 0.0504], ["Ga", 0.4989, 0.8328, 0.0474], ["Ga", 0.5007, 0.3298, 0.0482], ["Ga", 0.6705, 0.6712, 0.0483], ["Ga", 0.8338, 0.9999, 0.047], ["Ga", 0.667, 0.166, 0.0469], ["Ga", 0.8294, 0.4996, 0.048], ["Ga", 0.0008, 0.8335, 0.0467], ["Ga", 0.9999, 0.331, 0.0495], ["N", 0.0, 0.5, 0.06], ["N", 0.1667, 0.8333, 0.06], ["N", 0.0, 0.0, 0.06], ["N", 0.1667, 0.3333, 0.06], ["N", 0.3333, 0.6667, 0.06], ["N", 0.3333, 0.1667, 0.06], ["N", 0.5, 0.5, 0.06], ["N", 0.6667, 0.8333, 0.06], ["N", 0.5, 0.0, 0.06], ["N", 0.6667, 0.3333, 0.06], ["N", 0.8333, 0.6667, 0.06], ["N", 0.8333, 0.1667, 0.06], ["Ga", 0.0, 0.5, 0.0963], ["Ga", 0.1667, 0.8333, 0.0963], ["Ga", 0.0, 0.0, 0.0963], ["Ga", 0.1667, 0.3333, 0.0963], ["Ga", 0.3333, 0.6667, 0.0963], ["Ga", 0.3333, 0.1667, 0.0963], ["Ga", 0.5, 0.5, 0.0963], ["Ga", 0.6667, 0.8333, 0.0963], ["Ga", 0.5, 0.0, 0.0963], ["Ga", 0.6667, 0.3333, 0.0963], ["Ga", 0.8333, 0.6667, 0.0963], ["Ga", 0.8333, 0.1667, 0.0963], ["N", 0.1667, 0.6667, 0.1082], ["N", 0.3333, 1.0, 0.1082], ["N", 0.1667, 0.1667, 0.1082], ["N", 0.3333, 0.5, 0.1082], ["N", 0.5, 0.8333, 0.1082], ["N", 0.5, 0.3333, 0.1082], ["N", 0.6667, 0.6667, 0.1082], ["N", 0.8333, 1.0, 0.1082], ["N", 0.6667, 0.1667, 0.1082], ["N", 0.8333, 0.5, 0.1082], ["N", 0.0, 0.8333, 0.1082], ["N", 1.0, 0.3333, 0.1082], ["Ga", 0.1667, 0.6667, 0.1445], ["Ga", 0.3333, 1.0, 0.1445], ["Ga", 0.1667, 0.1667, 0.1445], ["Ga", 0.3333, 0.5, 0.1445], ["Ga", 0.5, 0.8333, 0.1445], ["Ga", 0.5, 0.3333, 0.1445], ["Ga", 0.6667, 0.6667, 0.1445], ["Ga", 0.8333, 1.0, 0.1445], ["Ga", 0.6667, 0.1667, 0.1445], ["Ga", 0.8333, 0.5, 0.1445], ["Ga", 0.0, 0.8333, 0.1445], ["Ga", 1.0, 0.3333, 0.1445], ["N", 0.0, 0.5, 0.1563], ["N", 0.1667, 0.8333, 0.1563], ["N", 0.0, 0.0, 0.1563], ["N", 0.1667, 0.3333, 0.1563], ["N", 0.3333, 0.6667, 0.1563], ["N", 0.3333, 0.1667, 0.1563], ["N", 0.5, 0.5, 0.1563], ["N", 0.6667, 0.8333, 0.1563], ["N", 0.5, 0.0, 0.1563], ["N", 0.6667, 0.3333, 0.1563], ["N", 0.8333, 0.6667, 0.1563], ["N", 0.8333, 0.1667, 0.1563], ["Ga", 0.0, 0.5, 0.1926], ["Ga", 0.1667, 0.8333, 0.1926], ["Ga", 0.0, 0.0, 0.1926], ["Ga", 0.1667, 0.3333, 0.1926], ["Ga", 0.3333, 0.6667, 0.1926], ["Ga", 0.3333, 0.1667, 0.1926], ["Ga", 0.5, 0.5, 0.1926], ["Ga", 0.6667, 0.8333, 0.1926], ["Ga", 0.5, 0.0, 0.1926], ["Ga", 0.6667, 0.3333, 0.1926], ["Ga", 0.8333, 0.6667, 0.1926], ["Ga", 0.8333, 0.1667, 0.1926], ["N", 0.1667, 0.6667, 0.2045], ["N", 0.3333, 1.0, 0.2045], ["N", 0.1667, 0.1667, 0.2045], ["N", 0.3333, 0.5, 0.2045], ["N", 0.5, 0.8333, 0.2045], ["N", 0.5, 0.3333, 0.2045], ["N", 0.6667, 0.6667, 0.2045], ["N", 0.8333, 1.0, 0.2045], ["N", 0.6667, 0.1667, 0.2045], ["N", 0.8333, 0.5, 0.2045], ["N", 0.0, 0.8333, 0.2045], ["N", 1.0, 0.3333, 0.2045], ["H", 0.3333, 1.0, 0.2234], ["H", 0.1667, 0.1667, 0.2234], ["H", 0.3333, 0.5, 0.2234], ["H", 0.5, 0.8333, 0.2234], ["H", 0.6667, 0.6667, 0.2234], ["H", 0.6667, 0.1667, 0.2234], ["H", 0.8333, 0.5, 0.2234], ["H", 0.0, 0.8333, 0.2234], ["H", 1.0, 0.3333, 0.2234], ["Sr", 0.9666, 0.5582, 0.7048], ["Sr", 0.3153, 0.0224, 0.9429], ["O", 0.4921, 0.9028, 0.8535], ["Ba", 0.072, 0.4135, 0.5773], ["O", 0.4174, 0.6884, 0.7261], ["O", 0.9956, 0.5805, 0.5538], ["O", 0.7411, 0.8603, 0.6786], ["O", 0.8054, 0.6375, 0.964], ["O", 0.514, 0.5017, 0.5556], ["O", 0.3473, 0.6045, 0.7956], ["Ba", 0.5842, 0.6255, 0.7029], ["Ba", 0.5535, 0.4615, 0.635], ["O", 0.0702, 0.4651, 0.7324], ["O", 0.0778, 0.3666, 0.6226], ["Ba", 0.9572, 0.9187, 0.7057], ["O", 0.3785, 0.2436, 0.9094], ["Ba", 0.2762, 0.5918, 0.6406], ["Ba", 0.4125, 0.4199, 0.7739], ["O", 0.6506, 0.3282, 0.5557], ["O", 0.1729, 0.2286, 0.7886], ["O", 0.1195, 0.9483, 0.545], ["O", 0.4508, 0.9823, 0.5555], ["Ba", 0.2316, 0.7697, 0.8795], ["O", 0.1688, 0.2782, 0.5545], ["Ba", 0.9504, 0.0226, 0.5751], ["Ba", 0.3182, 0.2028, 0.6898], ["O", 0.4991, 0.2452, 0.7947], ["O", 0.1881, 0.9593, 0.8597], ["O", 0.4991, 0.6431, 0.9136], ["Ba", 0.7188, 0.0888, 0.6901], ["O", 0.14, 0.6582, 0.6714], ["O", 0.1001, 0.3033, 0.8618], ["Ba", 0.593, 0.7015, 0.8242], ["O", 0.1172, 0.8984, 0.7969], ["O", 0.7156, 0.2718, 0.8573], ["Ba", 0.3832, 0.2425, 0.5698], ["O", 0.8286, 0.9247, 0.8463], ["O", 0.7115, 0.1285, 0.7384], ["Ba", 0.2555, 0.0333, 0.7606], ["O", 0.4799, 0.9873, 0.9659], ["Ba", 0.2866, 0.1648, 0.8237], ["O", 0.0581, 0.1809, 0.6993], ["Ba", 0.5324, 0.4205, 0.9428], ["O", 0.6788, 0.3189, 0.9621], ["Ba", 0.1137, 0.405, 0.8168], ["Sr", 0.8106, 0.8293, 0.9417], ["Ba", 0.6227, 0.8677, 0.8893], ["O", 0.4102, 0.9302, 0.7656], ["O", 0.3854, 0.4495, 0.6709], ["Ba", 0.6281, 0.3035, 0.7211], ["Sr", 0.6883, 0.1063, 0.9435], ["O", 0.4656, 0.952, 0.9132], ["Ba", 0.9771, 0.5416, 0.9492], ["Sr", 0.6003, 0.8751, 0.7537], ["O", 0.9008, 0.2185, 0.9671], ["Ba", 0.9167, 0.003, 0.7971], ["O", 0.7237, 0.8296, 0.5549], ["O", 0.6359, 0.8336, 0.9649], ["O", 0.2951, 0.6405, 0.5553], ["O", 0.7648, 0.5722, 0.7229], ["O", 0.7711, 0.6422, 0.8076], ["Ba", 0.3083, 0.84, 0.7031], ["Ba", 0.0344, 0.7715, 0.6385], ["Ba", 0.4111, 0.0293, 0.6402], ["Sr", 0.4082, 0.7526, 0.9444], ["Sr", 0.7304, 0.0804, 0.8361], ["O", 0.1605, 0.0007, 0.6622], ["O", 0.861, 0.0315, 0.9145], ["O", 0.9269, 0.9441, 0.6171], ["Sr", 0.995, 0.7685, 0.832], ["Sr", 0.665, 0.4066, 0.8257], ["Ba", 0.7772, 0.575, 0.5748], ["O", 0.3879, 0.3478, 0.7296], ["Ba", 0.9673, 0.2202, 0.7482], ["O", 0.4645, 0.231, 0.6105], ["Ba", 0.3576, 0.834, 0.813], ["O", 0.3311, 0.2198, 0.966], ["O", 0.6771, 0.0784, 0.6331], ["Ba", 0.6429, 0.14, 0.5853], ["O", 0.2235, 0.5091, 0.9747], ["Sr", 0.2345, 0.4336, 0.7078], ["O", 0.1736, 0.7918, 0.9643], ["O", 0.5211, 0.6517, 0.6176], ["Ba", 0.8493, 0.3562, 0.6404], ["Ba", 0.4752, 0.1274, 0.8786], ["O", 0.2497, 0.7985, 0.6141], ["O", 0.8722, 0.2266, 0.7989], ["Ba", 0.0861, 0.2094, 0.9419], ["Ba", 0.3588, 0.4272, 0.8822], ["O", 0.475, 0.0857, 0.6891], ["Sr", 0.224, 0.8009, 0.5718], ["O", 0.6328, 0.9267, 0.7992], ["O", 0.8469, 0.9099, 0.7513], ["Sr", 0.5049, 0.6894, 0.5756], ["O", 0.0477, 0.5677, 0.9069], ["O", 0.0849, 0.6119, 0.8429], ["O", 0.8488, 0.1794, 0.5576], ["O", 0.7943, 0.349, 0.6845], ["Ba", 0.8868, 0.7066, 0.7623], ["Ba", 0.0525, 0.1466, 0.6478], ["Sr", 0.9575, 0.4141, 0.8721], ["Sr", 0.6355, 0.1391, 0.7804], ["O", 0.0101, 0.9924, 0.9643], ["O", 0.4719, 0.4159, 0.8432], ["Ba", 0.2323, 0.6637, 0.7589], ["Ba", 0.022, 0.0573, 0.8762], ["O", 0.1104, 0.8177, 0.7303], ["Sr", 0.7017, 0.8693, 0.6355], ["O", 0.8081, 0.5385, 0.6182]]}, "definitions": "The barrier for holes is the channel's valence edge less the insulator's, and that for electrons is the insulator's conduction edge less the channel's. By our own rule, the glass's valence edge passes over one filled level for every 20 anions, which in oxides usually puts it 0.2 to 0.7 eV under the highest, and with nitrogen can put it further. Its conduction edge passes over up to as many empty levels that are spread over fewer than ten atoms.", "run_times": ["r²SCAN and HSE06 on the channel's crystal (4 atoms): 11 s on 16 vCPUs (Intel Xeon).", "melt, quench and vibrations of the glass with PET-MAD, 6 runs (92 atoms): 1,122 to 1,205 s each on 4 vCPUs (AMD EPYC, Intel Xeon).", "r²SCAN relaxation of the glass in the DFT code, 6 runs (92 atoms): 292 to 1,151 s each on 16 vCPUs (AMD EPYC, Intel Xeon).", "levels of the glass in the DFT code, once with HSE06 and twice with dielectric-dependent PBE0, 6 runs (92 atoms): 361 to 1,125 s each on 16 vCPUs (AMD EPYC, Intel Xeon).", "melt and quench of the insulator on the channel with PET-MAD, 10 runs (277 atoms): 1,008 to 3,112 s each on 16 vCPUs (AMD EPYC).", "r²SCAN relaxation of the stack in the DFT code, 10 runs (367 atoms): 576 to 1,759 s each on 16 vCPUs (AMD EPYC, Intel Xeon)."]}